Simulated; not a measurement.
{"formula": "BaCa5As4", "space_group": "C2/m", "property": "spin–orbit splittings at the band edges", "method": {"name": "r²SCAN with spin–orbit coupling", "program": "dft", "known_error": "In our tests on 11 semiconductors with no atom heavier than tellurium, r²SCAN's split-off energies were typically 5% under the measured ones (in Carrier and Wei, arXiv:cond-mat/0403409), while its gaps are usually too narrow, and its spin splittings have had only one test against measurement (Sakano et al., arXiv:1205.3005)."}, "notes": ["The bands, and so the gap, were made self-consistent with spin–orbit coupling, with no atom moved.", "The crystal has an inversion, which with time reversal keeps every level twofold, so no band's spins are split.", "Coordinates of k are in the reciprocal axes of the conventional cell."], "caution": "The crystal's structure or ground state is in some doubt; see the notes after the results.", "values": {"r²SCAN_gap_without_the_coupling_eV": 1.08, "r²SCAN_gap_with_the_coupling_eV": 1.06, "valence_top_at": "zone-boundary point k = (1, 0, 0)", "conduction_bottom_at": "near k = (0.98, 0.42, 0)", "valence_spin_splitting_meV": 0, "valence_spin_splitting_coefficient_α_eV_Å": 0, "conduction_spin_splitting_meV": 0, "conduction_spin_splitting_coefficient_α_eV_Å": 0}, "structure": {"cell": {"a": 17.552, "b": 4.68, "c": 7.497, "beta": 95.04}, "sites": [["Ba", "2a", 0, 0, 0], ["Ca", "2c", 0, 0, 0.5], ["Ca", "4i", 0.3252, 0, 0.0096], ["Ca", "4i", 0.336, 0, 0.5205], ["As", "4i", 0.1915, 0, 0.2427], ["As", "4i", 0.4529, 0, 0.2686]], "relaxed_in": "r²SCAN+rVV10", "starting_structure": "a calculated one from the Alexandria database"}, "ground_state": {"method": "r²SCAN+rVV10", "program": "dft", "energy_above_hull_meV_per_atom": 107, "magnetic_order": "none"}, "notes_on_the_results": {"notes": ["Without the coupling, neither edge is a threefold level that lies clear of the other bands, so no split-off energy is given.", "The remaining notes are on the crystal's structure and ground state.", "At its size, the gap in r²SCAN+rVV10 is typically 20 to 40% too narrow, by our tests, and can be under half the real one."]}, "run_times": {"this_property": ["r²SCAN single point, 2 runs (10 atoms): 11 s (36 k-points) and 24 s (150 k-points) on 4 vCPUs (AMD EPYC).", "r²SCAN single point with band energies (10 atoms, 36 k-points, bands at 87 k-points): 12 s on 16 vCPUs (AMD EPYC).", "r²SCAN single point with band energies (10 atoms, 36 k-points, bands at 18 k-points): 13 s on 4 vCPUs (AMD EPYC).", "r²SCAN+SOC single point with band energies (10 atoms, 36 k-points, with a search for the band edges over many further k-points): 21 s on 16 vCPUs (AMD EPYC).", "Together these used 12 vCPU-minutes."]}}